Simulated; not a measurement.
{"material": "amorphous Si₆₇B₃₃ oxide", "family": "silicate glasses and oxynitrides", "design": {"base": "Si", "second": "B", "second_percent": 33, "third": null, "third_percent": 0, "fourth": null, "fourth_percent": 0, "nitrogen": 0}, "nominal_atomic_percent": {"B": 11.64, "O": 64.73, "Si": 23.63}, "method": "One cell of this glass, which learned potentials quenched from the melt and DFT then relaxed. One cell's values scatter about the glass's. Springs kept the hot anions from pairing. So fast a quench leaves more disorder than a real glass has, and the composition may really crystallise or unmix. VASP then calculated the cells in r²SCAN+rVV10 at one k-point, without spin. A cell counts as relaxed if no force is over 0.15 eV/Å. A learned potential proposes how the ions follow a strain or a field, and directions in which it slides are pinned. That can leave one cell's modulus a fifth too high. The moduli are Voigt's averages, an upper bound. Neighbours are counted within 1.32 times the cation's usual distance to its three nearest anions, and their means are over the cations. The mean bond length averages each kind of bond's median. The formation energy is from the elements' crystals and molecules, whose runs had their own cutoff and k-meshes, with no correction. The electrons' responses are plain r²SCAN's. The spectrum is of independent electrons on a finer mesh, with the empty bands raised by HSE06's shift. Tauc's line is fitted where α is 30,000 to 200,000 per cm, and no gap is given where it ends well below the cells' lowest transitions. The index is at 633 nm, from ε∞ in a finite field, with that spectrum's dispersion.", "check_against_measurements": {"summary": "Against measurements on dense films and bulk glasses of oxides and oxynitrides, this method's mean error, and its root-mean-square error in a change, were: density 1% low and 5% (45 cases); Young's modulus 18% low and 21% (29 cases); index 1% high and 3% (34 cases); dielectric constant κ 3% low and 37% (76 cases); Tauc gap 13% low and 23% (31 cases, and 1 with no value). Over amorphous materials of all sorts, they were 1% high and 2% for 50 bond lengths, and 1% high and 13% for 53 coordination numbers. No formation energy or thermal conductivity was compared.", "properties": {"density": {"bar": "met", "least_change_taken_as_resolved": "12%"}, "Young's modulus": {"bar": "missed, with an error in a change of 21% (23% among films), against a bar of 11% and 64% for predicting no change", "least_change_taken_as_resolved": "26%"}, "refractive index": {"bar": "missed, with an error in a change of 4.1% among films, against a bar of 3.5% and 19% for predicting no change", "least_change_taken_as_resolved": "7%"}, "dielectric constant κ": {"bar": "missed, with an error in a change of 37% (45% among films), against a bar of 15% and 90% for predicting no change", "least_change_taken_as_resolved": "57%"}, "Tauc gap": {"bar": "missed, with an error in a change of 23%, against a bar of 9% and 39% for predicting no change", "least_change_taken_as_resolved": "26%"}, "mean bond length": {"bar": "missed, with an error in a change of 2.7% among films, against a bar of 2% and 22% for predicting no change", "least_change_taken_as_resolved": "4%"}, "mean coordination number": {"bar": "missed, with an error in a change of 13% (15% among films), against a bar of 10% and 69% for predicting no change", "least_change_taken_as_resolved": "17%"}}}, "caution": "Some of these results are doubtful; see the notes after them.", "atoms_in_the_cell": {"B": 12, "O": 66, "Si": 24}, "density_g_per_cm3": 2.15, "youngs_modulus_gpa": 58.035, "mean_coordination": 3.639, "mean_bond_length_angstrom": 1.55, "formation_energy_ev_per_atom": -2.848, "bulk_modulus_gpa": 31.424, "shear_modulus_gpa": 24.34, "failures": [], "structure_from_the_learned_potential": {"cubic_cell_side_angstrom": 11.261, "positions_angstrom": {"B": [[0.111, 0.3, 4.967], [10.937, 7.99, 9.354], [0.067, 9.163, 5.371], [5.093, 7.019, 7.306], [5.534, 2.843, 0.616], [5.58, 6.521, 2.932], [7.807, 0.569, 10.713], [8.992, 8.345, 5.71], [0.802, 10.193, 9.749], [1.692, 6.428, 8.973], [1.638, 1.22, 9.457], [1.616, 9.01, 0.665]], "O": [[7.698, 6.29, 8.658], [5.647, 5.342, 3.62], [9.182, 3.707, 1.147], [4.599, 0.597, 5.668], [3.826, 10.214, 3.638], [0.815, 7.911, 0.761], [7.894, 8.092, 4.954], [9.103, 7.947, 7.009], [4.703, 5.845, 7.852], [5.363, 5.904, 10.399], [5.732, 1.998, 11.015], [5.728, 9.538, 5.354], [3.54, 0.516, 1.553], [8.714, 1.307, 0.177], [8.879, 1.902, 7.321], [0.139, 9.241, 9.053], [0.85, 3.332, 2.794], [7.282, 10.696, 0.019], [3.351, 4.183, 3.136], [1.701, 5.925, 7.711], [9.987, 9.052, 5.114], [5.751, 7.693, 3.57], [0.988, 1.113, 1.381], [2.593, 9.227, 1.587], [5.501, 10.745, 7.804], [1.852, 5.664, 5.15], [0.811, 0.179, 9.169], [7.634, 0.877, 9.391], [6.067, 0.213, 3.541], [5.359, 3.765, 1.508], [0.79, 1.005, 4.018], [4.76, 8.198, 7.923], [2.553, 1.096, 10.463], [9.471, 4.924, 10.086], [3.809, 3.939, 9.33], [1.651, 5.409, 1.394], [5.541, 2.762, 3.947], [1.63, 2.388, 8.736], [7.225, 8.886, 8.559], [10.2, 0.74, 5.476], [2.962, 3.757, 6.85], [9.99, 1.672, 2.525], [2.823, 6.365, 9.744], [5.8, 7.0, 6.145], [0.479, 6.89, 3.162], [0.83, 8.038, 5.49], [6.309, 1.909, 7.33], [5.329, 6.514, 1.6], [0.665, 10.376, 5.367], [7.655, 5.725, 0.55], [6.767, 8.09, 0.087], [9.418, 4.859, 7.423], [1.433, 9.947, 10.941], [2.712, 3.0, 0.949], [9.53, 3.376, 5.226], [0.519, 6.932, 9.452], [7.749, 1.552, 4.933], [0.431, 3.95, 6.513], [9.583, 7.844, 9.521], [5.19, 9.752, 1.407], [3.872, 1.562, 7.996], [5.148, 9.629, 10.071], [7.452, 2.098, 2.338], [10.478, 5.883, 5.223], [7.59, 3.582, 8.879], [10.309, 6.045, 1.076]], "Si": [[7.594, 2.062, 8.295], [3.782, 10.241, 2.018], [6.289, 6.557, 0.302], [5.028, 10.76, 4.563], [5.668, 9.369, 8.569], [9.16, 5.132, 0.399], [8.376, 7.761, 8.443], [9.104, 1.888, 5.724], [6.294, 8.068, 5.039], [6.727, 1.669, 3.707], [3.098, 2.94, 8.257], [6.115, 9.584, 0.106], [2.134, 4.023, 2.071], [1.793, 4.816, 6.54], [4.951, 3.986, 3.095], [0.592, 6.623, 4.737], [5.075, 0.888, 7.189], [8.537, 4.888, 8.764], [10.248, 4.53, 6.096], [0.321, 1.795, 2.695], [2.463, 1.404, 0.759], [4.186, 5.524, 9.361], [8.835, 2.185, 1.514], [0.497, 6.549, 1.584]]}}, "structure_relaxed_by_dft": {"cubic_cell_side_angstrom": 11.284, "positions_angstrom": {"B": [[0.115, 0.302, 4.971], [10.945, 8.009, 9.38], [0.073, 9.175, 5.374], [5.093, 7.037, 7.321], [5.554, 2.844, 0.615], [5.605, 6.537, 2.931], [7.818, 0.576, 10.737], [9.013, 8.357, 5.75], [0.791, 10.214, 9.771], [1.687, 6.433, 8.985], [1.649, 1.221, 9.479], [1.62, 9.027, 0.667]], "O": [[7.71, 6.304, 8.677], [5.658, 5.353, 3.619], [9.175, 3.727, 1.147], [4.611, 0.599, 5.681], [3.836, 10.238, 3.646], [0.832, 7.916, 0.772], [7.908, 8.099, 5.004], [9.131, 7.962, 7.051], [4.705, 5.859, 7.869], [5.369, 5.919, 10.416], [5.741, 2.002, 11.032], [5.749, 9.563, 5.352], [3.551, 0.527, 1.568], [8.718, 1.321, 0.184], [8.887, 1.902, 7.333], [0.105, 9.27, 9.086], [0.863, 3.339, 2.791], [7.293, 10.723, 0.019], [3.369, 4.185, 3.131], [1.692, 5.927, 7.721], [10.007, 9.065, 5.152], [5.793, 7.707, 3.57], [0.998, 1.121, 1.376], [2.603, 9.258, 1.584], [5.508, 10.761, 7.813], [1.854, 5.658, 5.158], [0.82, 0.181, 9.187], [7.646, 0.888, 9.414], [6.075, 0.222, 3.549], [5.386, 3.762, 1.513], [0.783, 1.012, 4.014], [4.778, 8.21, 7.961], [2.567, 1.091, 10.486], [9.486, 4.929, 10.099], [3.822, 3.943, 9.349], [1.661, 5.417, 1.392], [5.562, 2.772, 3.956], [1.64, 2.4, 8.77], [7.235, 8.905, 8.582], [10.232, 0.748, 5.494], [2.965, 3.761, 6.868], [10.018, 1.688, 2.513], [2.822, 6.362, 9.757], [5.78, 7.027, 6.148], [0.467, 6.875, 3.166], [0.837, 8.045, 5.481], [6.314, 1.909, 7.353], [5.352, 6.527, 1.596], [0.671, 10.392, 5.355], [7.675, 5.756, 0.531], [6.766, 8.114, 0.073], [9.434, 4.867, 7.44], [1.422, 9.96, 10.963], [2.724, 3.005, 0.945], [9.55, 3.379, 5.243], [0.519, 6.96, 9.454], [7.773, 1.545, 4.94], [0.43, 3.951, 6.532], [9.591, 7.85, 9.564], [5.2, 9.781, 1.41], [3.875, 1.562, 8.011], [5.159, 9.672, 10.092], [7.474, 2.105, 2.351], [10.504, 5.891, 5.248], [7.599, 3.591, 8.889], [10.337, 6.048, 1.065]], "Si": [[7.605, 2.067, 8.312], [3.792, 10.268, 2.024], [6.301, 6.577, 0.29], [5.04, 10.784, 4.572], [5.678, 9.393, 8.592], [9.174, 5.148, 0.39], [8.389, 7.779, 8.477], [9.125, 1.886, 5.738], [6.308, 8.086, 5.049], [6.746, 1.674, 3.718], [3.106, 2.944, 8.276], [6.124, 9.613, 0.107], [2.148, 4.03, 2.067], [1.793, 4.817, 6.555], [4.97, 3.993, 3.098], [0.597, 6.621, 4.743], [5.08, 0.887, 7.207], [8.548, 4.898, 8.777], [10.268, 4.534, 6.115], [0.327, 1.803, 2.689], [2.476, 1.406, 0.757], [4.193, 5.53, 9.379], [8.85, 2.201, 1.518], [0.501, 6.553, 1.584]]}}, "notes_on_the_results": {"known_limit": "Over the 6 cells of amorphous Si₆₇B₃₃ oxide, 4 of the 72 B atoms have only two neighbours. The learned potential's fast quench often leaves such atoms, so boron's coordination here, and the properties that depend on it, needn't be a real glass's."}, "run_times": ["melt and quench on the learned potential PET-MAD-S 1.6, 5 runs (102 atoms): 2,838 to 7,536 s each on 4 vCPUs (AMD EPYC, Intel Xeon).", "r²SCAN+rVV10 relaxation in VASP, 6 runs (102 atoms): 239 to 1,832 s each on 16 vCPUs (AMD EPYC, Intel Xeon).", "r²SCAN response to a field in VASP, 4 runs (102 atoms): 758 to 1,279 s each on 16 vCPUs (AMD EPYC, Intel Xeon).", "r²SCAN+rVV10 force constants in VASP, 4 runs (102 atoms): 414 to 1,774 s each on 16 vCPUs (AMD EPYC, Intel Xeon).", "r²SCAN+rVV10 elastic constants in VASP, 6 runs (102 atoms): 811 to 1,110 s each on 16 vCPUs (AMD EPYC, Intel Xeon).", "HSE06 levels in VASP, 4 runs (102 atoms): 129 to 156 s each on 16 vCPUs (AMD EPYC, Intel Xeon).", "r²SCAN optical spectrum in VASP, 4 runs (102 atoms): 443 to 654 s each on 16 vCPUs (AMD EPYC, Intel Xeon).", "melt and quench on the learned potential PET-MAD-S 1.6 (with VASP's single points, to correct its pressure) (102 atoms): 3,877 s on 4 vCPUs (Intel Xeon).", "r²SCAN response to a field in VASP (again, by damped steps, as the Born charges had missed their sum rule), 2 runs (102 atoms): 1,024 to 1,145 s each on 16 vCPUs (Intel Xeon)."]}